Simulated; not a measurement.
{"material": "amorphous Ti₅₇Nb₄₃ oxide", "family": "optical oxide films and glasses", "design": {"base": "Nb", "second": "Ti", "second_percent": 57, "third": null, "third_percent": 0, "fourth": null, "fourth_percent": 0}, "nominal_atomic_percent": {"Nb": 13.37, "O": 68.9, "Ti": 17.73}, "method": "One cell of this glass, which learned potentials quenched from the melt and DFT then relaxed. One cell's values scatter about the glass's. Springs kept the hot anions from pairing. So fast a quench leaves more disorder than a real glass has, and the composition may really crystallise or unmix. VASP then calculated the cells in r²SCAN+rVV10 at one k-point, without spin. A cell counts as relaxed if no force is over 0.15 eV/Å. A learned potential proposes how the ions follow a strain or a field, and directions in which it slides are pinned. That can leave one cell's modulus a fifth too high. The moduli are Voigt's averages, an upper bound. Neighbours are counted within 1.32 times the cation's usual distance to its three nearest anions, and their means are over the cations. The mean bond length averages each kind of bond's median. The formation energy is from the elements' crystals and molecules, whose runs had their own cutoff and k-meshes, with no correction. The electrons' responses are plain r²SCAN's. The spectrum is of independent electrons on a finer mesh, with the empty bands raised by HSE06's shift. Tauc's line is fitted where α is 30,000 to 200,000 per cm, and no gap is given where it ends well below the cells' lowest transitions. The index is at 633 nm, from ε∞ in a finite field, with that spectrum's dispersion.", "check_against_measurements": {"summary": "Against measurements on dense films and bulk glasses of oxides and oxynitrides, this method's mean error, and its root-mean-square error in a change, were: density 1% low and 5% (45 cases); Young's modulus 18% low and 21% (29 cases); index 1% high and 3% (34 cases); dielectric constant κ 3% low and 37% (76 cases); Tauc gap 13% low and 23% (31 cases, and 1 with no value). Over amorphous materials of all sorts, they were 1% high and 2% for 50 bond lengths, and 1% high and 13% for 53 coordination numbers. No formation energy or thermal conductivity was compared.", "properties": {"density": {"bar": "met", "least_change_taken_as_resolved": "12%"}, "Young's modulus": {"bar": "missed, with an error in a change of 21% (23% among films), against a bar of 11% and 64% for predicting no change", "least_change_taken_as_resolved": "26%"}, "refractive index": {"bar": "missed, with an error in a change of 4.1% among films, against a bar of 3.5% and 19% for predicting no change", "least_change_taken_as_resolved": "7%"}, "dielectric constant κ": {"bar": "missed, with an error in a change of 37% (45% among films), against a bar of 15% and 90% for predicting no change", "least_change_taken_as_resolved": "57%"}, "Tauc gap": {"bar": "missed, with an error in a change of 23%, against a bar of 9% and 39% for predicting no change", "least_change_taken_as_resolved": "26%"}, "mean bond length": {"bar": "missed, with an error in a change of 2.7% among films, against a bar of 2% and 22% for predicting no change", "least_change_taken_as_resolved": "4%"}, "mean coordination number": {"bar": "missed, with an error in a change of 13% (15% among films), against a bar of 10% and 69% for predicting no change", "least_change_taken_as_resolved": "17%"}}}, "atoms_in_the_cell": {"Nb": 14, "O": 71, "Ti": 18}, "density_g_per_cm3": 4.015, "youngs_modulus_gpa": 71.756, "mean_coordination": 5.406, "mean_bond_length_angstrom": 1.92, "formation_energy_ev_per_atom": -3.061, "static_dielectric_constant": 25.982, "refractive_index": 2.249, "tauc_gap_ev": 4.238, "bulk_modulus_gpa": 61.366, "shear_modulus_gpa": 27.49, "electronic_dielectric_constant": 4.775, "hse06_gap_between_levels_at_gamma_ev": 4.26, "failures": [], "structure_from_the_learned_potential": {"cubic_cell_side_angstrom": 11.121, "positions_angstrom": {"Nb": [[6.151, 7.263, 1.581], [9.564, 7.298, 5.846], [0.367, 0.521, 2.665], [8.368, 2.108, 1.231], [1.239, 2.639, 6.892], [0.742, 3.757, 2.361], [4.088, 4.616, 2.688], [0.718, 9.139, 7.711], [8.605, 2.265, 6.74], [5.348, 2.564, 10.557], [2.94, 7.123, 0.129], [8.592, 5.718, 8.395], [5.051, 6.277, 9.066], [1.643, 1.844, 10.429]], "O": [[1.057, 7.221, 11.119], [4.02, 3.134, 7.062], [8.845, 8.837, 4.761], [10.69, 7.927, 3.002], [2.299, 0.773, 0.96], [7.765, 7.37, 6.534], [11.058, 9.502, 9.599], [5.137, 5.268, 7.371], [7.03, 6.749, 8.956], [1.537, 2.801, 8.706], [4.645, 10.972, 6.557], [7.073, 9.799, 6.936], [6.622, 10.393, 4.524], [8.647, 9.786, 2.453], [2.931, 6.567, 6.255], [4.091, 1.081, 4.387], [1.859, 4.137, 6.036], [9.301, 6.261, 4.298], [0.828, 7.482, 8.543], [9.853, 5.727, 6.979], [2.693, 0.331, 9.693], [4.376, 4.709, 4.563], [8.377, 4.062, 2.35], [10.396, 1.879, 1.865], [11.12, 8.32, 6.133], [3.222, 6.123, 9.678], [1.609, 2.071, 3.069], [8.291, 3.634, 5.338], [6.156, 9.258, 9.455], [3.41, 9.231, 4.814], [2.096, 4.7, 3.105], [1.211, 3.231, 0.563], [1.873, 1.047, 6.181], [10.738, 10.793, 7.574], [3.564, 2.666, 10.67], [8.085, 6.647, 1.474], [5.702, 5.403, 2.171], [6.532, 2.63, 0.912], [0.243, 10.235, 1.457], [4.563, 7.765, 8.104], [2.17, 8.25, 2.035], [3.432, 8.961, 10.92], [9.92, 8.111, 0.457], [3.291, 5.726, 1.275], [7.809, 4.064, 7.951], [10.377, 0.1, 4.041], [10.7, 5.18, 1.595], [4.126, 10.652, 2.025], [6.708, 9.011, 0.885], [4.127, 2.827, 2.26], [8.97, 3.463, 0.013], [8.416, 0.712, 5.732], [8.029, 1.289, 3.003], [5.341, 0.343, 10.93], [10.721, 3.704, 3.922], [7.034, 7.719, 3.465], [10.516, 2.668, 6.671], [8.83, 1.436, 8.409], [5.783, 1.865, 8.901], [2.441, 9.506, 7.118], [6.539, 2.083, 6.556], [5.273, 6.883, 11.013], [5.322, 7.845, 5.591], [5.565, 4.27, 9.634], [8.162, 0.598, 0.205], [4.672, 7.958, 2.508], [8.41, 10.021, 9.469], [9.536, 5.757, 10.02], [2.092, 10.835, 3.542], [9.293, 7.826, 8.455], [11.073, 1.07, 10.173]], "Ti": [[6.88, 10.308, 10.782], [3.159, 11.056, 5.459], [3.315, 1.141, 2.743], [6.876, 8.525, 5.143], [6.355, 0.185, 6.135], [3.726, 8.114, 6.45], [10.598, 7.709, 9.908], [8.851, 8.059, 2.794], [7.5, 8.731, 8.403], [3.384, 9.219, 2.954], [9.118, 5.098, 0.833], [5.662, 3.317, 7.74], [8.496, 10.952, 3.891], [0.336, 8.411, 1.491], [3.584, 10.765, 11.101], [9.917, 0.053, 9.135], [9.093, 4.408, 3.989], [3.614, 4.814, 6.174]]}}, "structure_relaxed_by_dft": {"cubic_cell_side_angstrom": 11.09, "positions_angstrom": {"Nb": [[6.069, 7.085, 1.582], [9.653, 7.351, 5.589], [0.383, 0.487, 2.655], [8.341, 2.151, 1.325], [1.209, 2.632, 6.842], [0.682, 3.706, 2.303], [3.994, 4.532, 2.704], [0.725, 9.151, 7.673], [8.543, 2.346, 6.804], [5.339, 2.553, 10.572], [2.87, 7.041, 0.092], [8.589, 5.814, 8.181], [5.065, 6.245, 9.022], [1.638, 1.823, 10.37]], "O": [[0.968, 7.185, 0.036], [3.952, 3.119, 7.107], [8.868, 8.994, 5.02], [10.299, 7.983, 2.919], [2.288, 0.737, 0.938], [7.857, 7.106, 6.334], [10.99, 9.485, 9.577], [5.134, 5.238, 7.336], [6.965, 6.809, 8.874], [1.483, 2.775, 8.664], [4.644, 10.908, 6.567], [7.031, 9.679, 6.964], [6.647, 10.361, 4.547], [8.649, 10.038, 2.488], [2.978, 6.565, 6.231], [4.08, 1.076, 4.381], [1.824, 4.149, 5.999], [9.551, 6.064, 4.273], [0.778, 7.454, 8.548], [9.978, 5.871, 6.985], [2.671, 0.283, 9.633], [4.338, 4.608, 4.564], [8.367, 4.084, 2.279], [10.419, 1.857, 1.817], [0.148, 8.292, 6.091], [3.178, 6.116, 9.6], [1.624, 2.022, 3.029], [8.253, 3.625, 5.336], [6.056, 9.315, 9.552], [3.408, 9.202, 4.821], [2.052, 4.638, 3.097], [1.228, 3.208, 0.53], [1.852, 1.036, 6.151], [10.736, 10.781, 7.544], [3.543, 2.615, 10.605], [7.914, 6.486, 1.175], [5.657, 5.338, 2.242], [6.515, 2.682, 0.957], [0.315, 10.106, 1.482], [4.57, 7.776, 8.105], [2.092, 8.068, 2.2], [3.307, 8.899, 10.978], [9.784, 8.17, 0.477], [3.274, 5.67, 1.259], [7.79, 4.102, 7.882], [10.42, 0.188, 4.105], [10.694, 5.163, 1.541], [4.097, 10.565, 2.03], [6.939, 8.9, 0.927], [4.098, 2.777, 2.197], [8.991, 3.412, 11.064], [8.375, 0.725, 5.841], [8.105, 1.455, 3.144], [5.297, 0.374, 10.989], [10.666, 3.514, 3.865], [7.239, 7.735, 3.312], [10.462, 2.673, 6.639], [8.829, 1.476, 8.457], [5.852, 1.868, 8.935], [2.468, 9.474, 7.144], [6.479, 2.075, 6.57], [5.194, 6.897, 10.983], [5.379, 7.841, 5.552], [5.511, 4.287, 9.64], [8.082, 0.615, 0.344], [4.702, 7.959, 2.54], [8.329, 10.078, 9.533], [9.484, 5.814, 9.886], [2.089, 10.774, 3.529], [9.188, 7.916, 8.452], [11.035, 1.032, 10.183]], "Ti": [[6.865, 10.307, 10.864], [3.175, 11.025, 5.474], [3.313, 1.092, 2.731], [6.974, 8.428, 5.059], [6.377, 0.138, 6.164], [3.79, 8.108, 6.442], [10.54, 7.689, 9.82], [8.665, 8.316, 2.049], [7.41, 8.766, 8.496], [3.344, 9.144, 2.97], [9.114, 5.062, 0.692], [5.618, 3.3, 7.74], [8.534, 11.023, 4.018], [0.329, 8.302, 1.577], [3.548, 10.713, 11.06], [9.889, 0.063, 9.121], [9.082, 4.32, 3.951], [3.572, 4.795, 6.171]]}}, "run_times": ["melt and quench on the learned potential PET-MAD-S 1.6 (with VASP's single points, to correct its pressure), 6 runs (96 to 103 atoms): 5,205 to 5,904 s each on 4 vCPUs (AMD EPYC).", "r²SCAN+rVV10 relaxation in VASP, 6 runs (96 to 103 atoms): 437 to 1,441 s each on 16 vCPUs (AMD EPYC, Intel Xeon).", "r²SCAN response to a field in VASP, 4 runs (96 to 103 atoms): 1,576 to 2,802 s each on 16 vCPUs (AMD EPYC, Intel Xeon).", "r²SCAN+rVV10 force constants in VASP, 4 runs (96 to 103 atoms): 619 to 1,651 s each on 16 vCPUs (AMD EPYC, Intel Xeon).", "r²SCAN+rVV10 elastic constants in VASP, 5 runs (103 atoms): 1,748 to 3,367 s each on 16 vCPUs (AMD EPYC).", "HSE06 levels in VASP, 4 runs (96 to 103 atoms): 172 to 397 s each on 16 vCPUs (AMD EPYC, Intel Xeon).", "r²SCAN optical spectrum in VASP, 4 runs (96 to 103 atoms): 699 to 1,243 s each on 16 vCPUs (AMD EPYC, Intel Xeon).", "r²SCAN+rVV10 elastic constants in VASP, with no result: 960 s on 16 vCPUs (AMD EPYC)."]}